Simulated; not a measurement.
{"formula": "GdOsB2", "space_group": "Pnma", "property": "Mössbauer parameters", "of": {"nucleus": "189Os"}, "method": {"name": "r²SCAN", "program": "dft", "known_error": "These runs use the DFT code's usual PAW data, as the ground state did."}, "notes": ["The parameters are for atoms at rest. Velocities are for the γ ray of 36.2 keV. The coupling is eQVzz, for the ground level's tabulated quadrupole moment Q of +860 mb (Stone, IAEA, INDC(NDS)-0833, 2021).", "The hyperfine field rests on the calculated magnetic order, leaves out its orbital and dipolar parts, which can be as large, and isn't given as a value. It has hardly been tested at this nucleus, and may be several times off.", "The isomer shift is against a source of ¹⁸⁹Ir, from the density at the nucleus by a straight line that is fitted to the measured shifts of 5 sites. So few sites, none of them in an alloy, make the known error itself unsure, and three of them are complex ions, which we calculated in salts of our own choice. We haven't compared this nucleus's calculated couplings with measured ones.", "Spin–orbit coupling is left out, which can move the gradients at and beside Gd and Os. In our tests it moved some heavy elements' by next to nothing, and Bi's in Bi₂Se₃ by over half.", "The gradients are those of the magnetic state, whose order, uneven filling of the orbitals or slight distortion can give a site a gradient or an asymmetry that the structure's symmetry forbids.", "The remaining notes are on the crystal's structure and ground state.", "r²SCAN can choose the wrong magnetic order in a metal."], "structure": {"cell": {"a": 5.911, "b": 5.335, "c": 6.408}, "sites": [["Gd", "4c", 0.0091, 0.25, 0.1629], ["Os", "4c", 0.1785, 0.25, 0.6827], ["B", "8d", 0.1336, 0.583, 0.4591]], "relaxed_in": "r²SCAN", "starting_structure": "a calculated one from the Materials Project"}, "values": {"sites": {"Os": {"isomer_shift_mm_per_s": -0.06, "quadrupole_coupling_mm_per_s": 13.54, "Vzz_1e21_V_per_m2": 19.0, "asymmetry": 0.66, "Vzz_axis": "at 56° to its shortest bond (to B)", "contact_hyperfine_field_T": null}}}, "ground_state": {"method": "r²SCAN", "program": "dft", "energy_above_hull_meV_per_atom": 0, "magnetic_order": "ferromagnetic"}, "notes_on_the_results": {"notes": ["At Os the calculation gives a contact hyperfine field of −24.7 T, counted as positive along the crystal's net spin moment.", "By Löwdin's projections in the DFT code, Os's d orbitals hold 6.80 electrons, and dxy + dx²−y² − (dxz + dyz)/2 − dz² is −0.24, with z along the axis of Vzz. These counts move charge from anions to cations, so they compare only between sites with like neighbours, and to about 0.03 electron. A positive imbalance makes Vzz more positive, but uneven p orbitals, which aren't counted, often outweigh it."]}, "run_times": {"this_property": ["r²SCAN single point with electric field gradients (16 atoms, 900 k-points, spin-polarised): 66 s on 16 vCPUs (Intel Xeon).", "r²SCAN single point with electric field gradients on a coarser k-mesh as a check (16 atoms, 448 k-points, spin-polarised): 2.2 min on 4 vCPUs (Intel Xeon).", "r²SCAN single point (16 atoms, 448 k-points, spin-polarised): 44 s on 16 vCPUs (AMD EPYC).", "Together these used 38 vCPU-minutes."]}}